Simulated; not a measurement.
{"formula": "Pt4AuIn", "space_group": "P2_1/m", "property": "plasma frequency and Fermi velocity", "method": {"name": "r²SCAN", "program": "The DFT code and BoltzTraP2 26.3.1", "known_error": "In our tests on 28 metals, its plasma frequencies missed the measured ones by 13% in the median and were mostly too high, most of all in the magnets Fe and FeSn, at 1.7 and 2.6 times the measured."}, "notes": ["BoltzTraP2 interpolated the bands from 6130 irreducible k-points. The sums over the Fermi surface are at 300 K, without spin–orbit coupling. The plasma frequency is Drude's, unscreened. All electrons are taken to have one mean free path λ, which isn't calculated. Correlations that make electrons heavier are left out."], "values": {"plasma_frequency_eV": 5.04, "rms_fermi_velocity_1e5_m_per_s": 5.18, "resistivity_times_mean_free_path_1e-16_ohm_m2": 10.7, "lowest_plasma_frequency_eV": 4.51, "highest_plasma_frequency_eV": 5.46, "resistivity_times_mean_free_path_along_best_axis_1e-16_ohm_m2": 9.07, "resistivity_times_mean_free_path_along_worst_axis_1e-16_ohm_m2": 12.8}, "structure": {"cell": {"a": 4.867, "b": 5.711, "c": 7.027, "beta": 92.22}, "sites": [["Pt", "2a", 0, 0, 0], ["Pt", "2e", 0.4972, 0.25, 0.9995], ["Pt", "4f", 0.3256, 0.0006, 0.6725], ["Au", "2e", 0.8233, 0.25, 0.6635], ["In", "2e", 0.179, 0.25, 0.3342]], "relaxed_in": "r²SCAN", "starting_structure": "a calculated one from the Alexandria database"}, "ground_state": {"method": "r²SCAN", "program": "dft", "energy_above_hull_meV_per_atom": 51, "magnetic_order": "none"}, "notes_on_the_results": {"notes": ["The plasma frequency is 5.46 eV along b, 5.10 at 7° from the normal to the bc plane and 4.51 at 7° from c, with a root mean square of 5.04. On their own k-mesh, these sums have 0.59 states per eV and atom at the Fermi level.", "The resistivity times λ is 9.07 × 10⁻¹⁶ Ω m² along b, 11.0 normal to the bc plane and 12.8 along c, with a harmonic mean of 10.7."]}, "run_times": {"this_property": ["r²SCAN single point with band energies, 17 runs (12 atoms, 240 k-points): from 25 s to 69 s (both of those: bands at 876 k-points) on 16 vCPUs, summing to 13 min.", "BoltzTraP2, band interpolation and Boltzmann transport, 4 runs (12 atoms): from 7 s (10 bands, 123 irreducible k-points) to 35 s (10 bands, 2,219 irreducible k-points) on 4 vCPUs (AMD EPYC), summing to 59 s.", "BoltzTraP2, band interpolation and Boltzmann transport (12 atoms, 10 bands, 6,130 irreducible k-points): 98 s on 32 vCPUs (AMD EPYC).", "Together these used 4.3 vCPU-hours."]}}